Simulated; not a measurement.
{"formula": "Zr4Zn3Al", "space_group": "P4/mmm", "property": "plasma frequency and Fermi velocity", "method": {"name": "r²SCAN", "program": "The DFT code and BoltzTraP2 26.3.1", "known_error": "In our tests on 28 metals, its plasma frequencies missed the measured ones by 13% in the median and were mostly too high, most of all in the magnets Fe and FeSn, at 1.7 and 2.6 times the measured."}, "notes": ["BoltzTraP2 interpolated the bands from 144 irreducible k-points. The sums over the Fermi surface are at 300 K, without spin–orbit coupling. The plasma frequency is Drude's, unscreened. All electrons are taken to have one mean free path λ, which isn't calculated. Correlations that make electrons heavier are left out."], "structure": {"cell": {"a": 3.116, "c": 15.274}, "sites": [["Zr", "2g", 0, 0, 0.1232], ["Zr", "2g", 0, 0, 0.3701], ["Zn", "1c", 0.5, 0.5, 0], ["Zn", "2h", 0.5, 0.5, 0.2452], ["Al", "1d", 0.5, 0.5, 0.5]], "relaxed_in": "r²SCAN", "starting_structure": "a calculated one from the Alexandria database"}, "values": {"plasma_frequency_eV": 3.5, "rms_fermi_velocity_1e5_m_per_s": 3.94, "resistivity_times_mean_free_path_1e-16_ohm_m2": 17.0, "lowest_plasma_frequency_eV": 3.34, "highest_plasma_frequency_eV": 3.58, "resistivity_times_mean_free_path_along_best_axis_1e-16_ohm_m2": 14.5, "resistivity_times_mean_free_path_along_worst_axis_1e-16_ohm_m2": 25.5}, "ground_state": {"method": "r²SCAN", "program": "dft", "energy_above_hull_meV_per_atom": 46, "magnetic_order": "none"}, "notes_on_the_results": {"notes": ["The plasma frequency is 3.58 eV in the ab plane and 3.34 along c, with a root mean square of 3.50. On their own k-mesh, these sums have 0.56 states per eV and atom at the Fermi level.", "The resistivity times λ is 14.5 × 10⁻¹⁶ Ω m² in the ab plane and 25.5 along c, with a harmonic mean of 17.0."]}, "run_times": {"this_property": ["r²SCAN single point with band energies, 2 runs (8 atoms, 324 k-points): 15 s (bands at 63 k-points) and 19 s (bands at 144 k-points) on 4 vCPUs (AMD EPYC).", "r²SCAN single point with band energies (8 atoms, 324 k-points, bands at 320 k-points): 10 s on 16 vCPUs (AMD EPYC).", "BoltzTraP2, band interpolation and Boltzmann transport, 2 runs (8 atoms, 7 bands): 8 s (63 irreducible k-points) and 8 s (144 irreducible k-points) on 4 vCPUs (AMD EPYC).", "Together these used 6.0 vCPU-minutes."]}}